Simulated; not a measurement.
{"formula": "Ba3SnTeS4", "space_group": "Cmcm", "property": "point defect", "of": {"defect": "S vacancy", "site": ["S", "8g", 0.2264, 0.2313, 0.25]}, "method": {"name": "HSE06 supercell at one k-point, with the atoms held where r²SCAN+rVV10 left them after a search in PBEsol, and corrected for its size", "program": "VASP 6.6.1, with our DFT code for the band gap and the permittivities, and pydefect 0.10.1 for the correction", "known_error": "Seven anion vacancies' levels were 0.5 eV from measured ones on average."}, "notes": ["Only the nearest neighbours are listed, so longer bonds may be left out.", "The remaining notes are on the crystal's structure and ground state.", "The gap in r²SCAN+rVV10 is typically 20 to 30% too narrow, by our tests.", "With spin–orbit coupling a gap in r²SCAN+rVV10 is usually too narrow, so it needn't be nearer the real one than the gap without."], "caution": "Some of these results are doubtful; see the notes after them.", "structure": {"cell": {"a": 6.968, "b": 16.442, "c": 9.795}, "sites": [["Ba", "4c", 0, 0.0498, 0.25], ["Ba", "8f", 0, 0.3456, 0.0164], ["Sn", "4c", 0, 0.8162, 0.25], ["Te", "4c", 0, 0.504, 0.25], ["S", "8f", 0, 0.1068, 0.5475], ["S", "8g", 0.2264, 0.2313, 0.25]], "relaxed_in": "r²SCAN+rVV10", "starting_structure": "a calculated one from the Open Quantum Materials Database"}, "values": {"host_band_gap_eV": 2.76, "stable_charges": [2, 0], "further_charges_may_be_stable": true, "transition_levels": [{"charges": "+2/0", "above_valence_band_eV": 0.85, "below_conduction_band_eV": 1.91}]}, "ground_state": {"method": "r²SCAN+rVV10", "program": "our DFT code", "energy_above_hull_meV_per_atom": 10, "magnetic_order": "none"}, "notes_on_the_results": {"notes": ["Charges from +2 to 0 were calculated, in a supercell of 54 atoms whose images lie 9.8 Å apart. There, at one mean-value k-point, away from Γ, VASP relaxed six defect structures with PBEsol, and then, with r²SCAN+rVV10, the best at each charge that the defect held. A relaxation stops, often at its first step in the second functional, once it is predicted to gain under 4 meV more in the first or 8 meV in the second, and that gain is counted. One that runs out of steps may have up to 50 meV left. The size correction (after Kumagai and Oba) uses a static permittivity of 13 to 27 by axis. Of two sites it is on the one that is lowest at a charge of +2, by 1.17 eV in PBEsol. Its other charges were started only there, and on another site its levels may differ.", "VASP then ran HSE06 on three of the defect's structures and on the perfect cell, with the atoms held. Those are the states that were stable in r²SCAN or might become so, and the hybrid hasn't tested any other charge. The valence-band top is the perfect cell's highest level, moved by r²SCAN's step from its k-point to the true top, and the gap of 2.8 eV is HSE06's by our DFT code. These values leave out spin–orbit coupling, which narrows the ground state's gap by 0.13 eV.", "As the Fermi level rises through the gap, the defect's charge goes from +2 to 0. (+2/0) lies 0.85 eV above the valence-band top and 1.91 eV below the conduction-band bottom. It takes more than one electron at once (negative U), and there the charge +1 lies 0.50 eV higher. No negative state was found to be stable in the gap.", "Counting from the valence-band top, the study from r²SCAN+rVV10's energies, in the same gap, has (+2/0) at 0.71 eV.", "At a charge of +2, one Sn atom nearby moves 1.1 Å away from the site, and then has 3 S at 2.36 Å and 1 Te at 2.88 Å. At a charge of 0, its nearest Sn (at first 2.36 Å away) moves about 0.7 Å inwards.", "No run was made at a negative charge, since the search stops where PBEsol shows no level of the defect's own for more electrons, so such a state isn't ruled out.", "HSE06 often makes so wide a gap too narrow, by a few tenths of an eV or, in the widest, by over 2 eV, so levels may lie further from one edge or both than is given, and one just inside the true gap may be missed."]}, "run_times": {"this_property": ["Our DFT code, r²SCAN single point, 2 runs (18 atoms): 21 s (72 k-points) and 22 s (24 k-points) on 4 vCPUs (AMD EPYC).", "Our DFT code, r²SCAN single point with band energies (18 atoms, 24 k-points, bands at 49 k-points): 18 s on 16 vCPUs (AMD EPYC).", "Our DFT code, r²SCAN single point with band energies (18 atoms, 24 k-points, bands at 8 k-points): 21 s on 4 vCPUs (AMD EPYC).", "Our DFT code, HSE06 single point (18 atoms, 32 k-points): 1.9 min on 32 vCPUs (Intel Xeon).", "Our DFT code, r²SCAN single point with band energies (18 atoms, 45 k-points, bands at 4 k-points): 22 s on 4 vCPUs (Intel Xeon).", "Our DFT code, r²SCAN DFPT Γ-point phonons, permittivity and Born charges with their ground state (18 atoms, 36 k-points, further k-points of its own for the field's response): 56 s on 16 vCPUs (AMD EPYC).", "Our DFT code, r²SCAN DFPT Γ-point phonons with their ground state (18 atoms, 120 k-points): 73 s on 16 vCPUs (AMD EPYC).", "pydefect, finite-size charge corrections, 9 runs: 2 to 3 s each on 4 vCPUs (AMD EPYC), summing to 23 s.", "Its runs, timed or not, include those on the perfect crystal, and the semilocal search for the defect's structures."]}}